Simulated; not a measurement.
{"formula": "RbCoInCl6", "space_group": "C2", "property": "refractive index and optical absorption", "method": {"name": "r²SCAN+U+rVV10 by independent particles, moved to HSE06's gap, without excitons, local fields, phonons or spin–orbit coupling", "program": "dft", "known_error": "We have no test on magnets, and in our tests on 54 other crystals with direct gaps over 1.2 eV, it missed the refractive index measured below the gap by 3% on average."}, "notes": ["In a magnet one shift for all transitions is crude, and those within an ion's own shell, which colour many such crystals, are missing.", "Spin–orbit coupling, which is left out, may change the gap and this spectrum.", "The onsets share the error of HSE06's gap. In our tests on 44 magnetic insulators of 3d metals, HSE06 missed the measured gap, mostly an edge of absorption, by 0.7 eV on average, and was usually too wide.", "Coordinates of k are in the reciprocal axes of the conventional cell.", "The remaining notes are on the crystal's structure and ground state.", "The crystal's structure is within 0.1 Å of space group P312.", "In our tests on five chlorides and bromides, the gap in r²SCAN with a U was up to 1.5 eV too narrow.", "r²SCAN+U+rVV10 can choose the wrong magnetic order, or give one to a crystal that really has none.", "With a U, an order of the d orbitals can distort a crystal far more than it really does."], "caution": "Some of these results are doubtful; see the notes after them.", "structure": {"cell": {"a": 6.413, "b": 11.168, "c": 7.248, "beta": 90.09}, "sites": [["Rb", "2a", 0, 0, 0], ["Co", "2b", 0, 0.6668, 0.5], ["In", "2b", 0, 0.3338, 0.5], ["Cl", "4c", 0.1263, 0.5043, 0.6993], ["Cl", "4c", 0.1763, 0.8143, 0.6959], ["Cl", "4c", 0.1892, 0.1819, 0.6966]], "relaxed_in": "r²SCAN+U+rVV10 (U = 2.3 eV on Co)", "starting_structure": "a calculated one from the Alexandria database"}, "values": {"refractive_index_at_long_wavelengths": 1.7, "electronic_permittivity": 2.89, "refractive_index_at_589_nm": 1.73, "refractive_index_at_589_nm_by_polarisation": {"along c": 1.71, "along a": 1.73, "along b": 1.74}, "birefringence_at_long_wavelengths": 0.019, "birefringence_at_589_nm": 0.022, "abbe_number": 37, "onset_of_direct_absorption_at_1_per_μm_eV": 4.53, "onset_above_band_gap_eV": 0.16, "onset_of_direct_absorption_at_10_per_μm_eV": 5.68, "direct_absorption_at_589_nm_per_μm": 0, "efficiency_of_an_ideal_solar_cell_0.5_μm_thick_by_direct_absorption_percent": 0.0}, "ground_state": {"method": "r²SCAN+U+rVV10", "program": "dft", "energy_above_hull_meV_per_atom": 21, "magnetic_order": "ferromagnetic", "kind_of_order_is_decided_in_this_method": false}, "notes_on_the_results": {"notes": ["Every transition is moved up by 0.96 eV, which makes the least direct gap 4.47 eV, as in HSE06. The band gap in HSE06 is 4.37 eV, and without phonons nothing is absorbed between the two.", "The transition across r²SCAN+U+rVV10's least direct gap, at the zone-boundary point k = (0, 1, 0), is weak: its Kane energy 2|p|²/m is 0.03 eV, as a mean over polarisations. The first transition at that point whose mean Kane energy is 1 eV or more lies 2.31 eV higher.", "Some polarisation reaches 1 per μm at 4.49 eV, but from 4.61 to 4.84 eV none does, and only at 4.97 eV do they all. The first polarisation lies nearly perpendicular to the bc plane and the last along b, 90° apart. In between, the strongest absorption falls back to 0.27 per μm, at 4.67 eV.", "Up to 11 eV, the mean ε₂, smoothed by 0.1 eV, has peaks of 1.6 at 6.1 eV, 1.8 at 7.4 eV and 4.2 at 9.9 eV.", "A weaker band lies below the main absorption, and the onset at 1 per μm may be either's.", "The remaining notes are on the crystal's structure and ground state.", "The crystal's relaxation began in space group P312 with 9 atoms in the primitive cell, and didn't keep that symmetry.", "The magnetic order is undecided, since the lowest states are too close to rank with confidence.", "The gap depends on the order: in r²SCAN+U+rVV10 and on the same k-points, another state, with opposed spins and no net moment, has a gap that is 0.07 eV wider."]}, "run_times": {"this_property": ["HSE06 single point with band energies (9 atoms, 3×3×3 k-mesh, bands at 8 k-points, spin-polarised): 95 s on 16 vCPUs (Intel Xeon).", "r²SCAN+U+rVV10 single point with independent-particle optics (9 atoms, 180 k-points, 94 bands, k·p interpolation between the k-points, spin-polarised): 72 s on 16 vCPUs (Intel Xeon).", "r²SCAN+U+rVV10 single point with independent-particle optics (9 atoms, 180 k-points, 1 k-point for the optics, 28 empty bands, spin-polarised): 94 s on 16 vCPUs (Intel Xeon).", "Together these used 70 vCPU-minutes."]}}